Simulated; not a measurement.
{"formula": "Zr5Si3N", "space_group": "P6_3/mcm", "property": "surface energy and work function", "of": {"face": "(0 0 0 1)", "termination": "half a plane of Zr2N, with Zr3Si3 at 1.40 Å beneath it as cut"}, "method": {"name": "r²SCAN on a slab", "program": "dft", "known_error": "In our r²SCAN tests, work functions were 0.2 eV too low on average and up to 0.7 (37 faces of 16 crystals), and five elements' mean surface energies within 21% of measurement; compounds' are untested."}, "notes": ["The surface stress is rough: in our test on one face of a metal, it went from 0.8 to 1.9 N/m with the mesh and the thickness.", "The cut leaves half of one plane on each side, and a face that ends in a whole plane can have very different values.", "The cut breaks 25.8 Zr–Zr (2.81 to 3.41 Å), 22.1 Zr–Si (2.79 to 3.12 Å) and 5.5 Zr–N (2.32 Å) bonds per nm², for the two new faces together.", "The slab is bare and stoichiometric. A learned potential (PET-OMat) chose its cut and starting positions, from which r²SCAN relaxed it. A reconstruction may have been missed, and no other thickness was tried."], "structure": {"cell": {"a": 7.92, "c": 5.613}, "sites": [["Zr", "4d", "1/3", "2/3", 0], ["Zr", "6g", 0.2335, 0, 0.25], ["Si", "6g", 0.5945, 0, 0.25], ["N", "2b", 0, 0, 0]], "relaxed_in": "r²SCAN", "starting_structure": "a calculated one from the Materials Project", "slab": {"atoms": 72, "thickness_A": 11.2, "surface_cell": {"a": 7.92, "b": 13.72, "gamma": 90.0}}}, "values": {"surface_energy_J_per_m2": 2.0, "work_function_eV": 3.24, "tensile_surface_stress_averaged_over_directions_N_per_m": 0.8, "outer_atoms_move_out_from_slab_middle_A": {"Zr": -0.01, "N": -0.39}}, "ground_state": {"method": "r²SCAN", "program": "dft", "energy_above_hull_meV_per_atom": 0, "magnetic_order": "none"}, "notes_on_the_results": {"notes": ["Another cut of this face gives 2.04 J/m², as the mean of its two sides."]}, "run_times": {"this_property": ["The learned potential PET-OMat, first guess at the structure, which DFT may not use (18 atoms): 7 s on 4 vCPUs (AMD EPYC).", "The learned potential PET-OMat, screening and relaxations of candidate slabs, 3 runs (at most 112 atoms): from 70 s (1 face) to 3.1 min (12 faces) on 16 vCPUs, summing to 5.4 min.", "r²SCAN relaxation in a fixed cell (90 atoms, 12 k-points, cell with vacuum, 7 steps): 6 s on one H100 GPU.", "r²SCAN single point, 2 runs: 84 s (18 atoms, 696 k-points) and 1.9 min (90 atoms, 24 k-points, cell with vacuum) on 16 vCPUs (AMD EPYC).", "r²SCAN single point, 2 runs: 1.9 min (36 atoms, 336 k-points) and 3.9 min (18 atoms, 700 k-points) on 4 vCPUs (Intel Xeon).", "r²SCAN relaxation in a fixed cell, 3 runs (cell with vacuum): from 24 s (36 atoms, 35 k-points, 5 steps) to 2.5 min (72 atoms, 15 k-points, 8 steps) on 16 vCPUs (AMD EPYC), summing to 3.3 min.", "r²SCAN single point, 4 runs: from 10 s (18 atoms, 588 k-points) to 1.7 min (72 atoms, 28 k-points, cell with vacuum) on 16 vCPUs (AMD EPYC), summing to 2.6 min.", "Together these used 4.3 vCPU-hours and 6 s of an H100.", "These runs were for 4 cuts of its faces together."]}}